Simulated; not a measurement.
{"formula": "V3GeC", "space_group": "Cmcm", "property": "relaxed structure and formation energy", "method": {"name": "r²SCAN", "program": "dft", "known_error": "On alloys and other crystals with few anions or none in our tests, it missed measured formation enthalpies by 0.05 eV per atom and volumes by 1.5% on average."}, "notes": ["A learned potential took the relaxation's first steps, and DFT finished it. No distortion of lower symmetry was looked for, except any that an order of spins or orbitals brings, so the crystal may be unstable against one.", "The hull is built from a list of measured and predicted phases of these elements, in the same method. Most of those were relaxed by a learned potential and then loosely by DFT, which in a few left the potential's cell as it was.", "In our tests the cohesive energies of 22 transition metals missed by 0.4 eV per atom on average, and a compound carries its elements' errors in proportion.", "The states at the Fermi level are averaged over about 0.1 eV.", "A label such as V1 counts that element's sites, in the structure's order.", "The formation energy is relative to bcc V, diamond Ge and graphite."], "structure": {"cell": {"a": 3.058, "b": 9.949, "c": 7.819}, "sites": [["V", "4c", 0, 0.0412, 0.25], ["V", "8f", 0, 0.3702, 0.0484], ["Ge", "4c", 0, 0.7438, 0.25], ["C", "4a", 0, 0, 0]], "relaxed_in": "r²SCAN", "before_relaxation": {"source": "a calculated one from the Materials Project", "space_group": "Cmcm", "cell": {"a": 3.065, "b": 9.939, "c": 7.832}, "sites": [["V", "4c", 0, 0.0418, 0.25], ["V", "8f", 0, 0.3698, 0.0484], ["Ge", "4c", 0, 0.7441, 0.25], ["C", "4a", 0, 0, 0]]}}, "values": {"formation_energy_eV_per_atom": -0.54, "energy_above_hull_meV_per_atom": 0, "cohesive_energy_eV_per_atom": 5.64, "band_gap_eV": 0.0, "states_at_fermi_level_per_eV_per_atom": 0.55, "unenhanced_sommerfeld_coefficient_mJ_per_K2_per_mol_of_atoms": 1.3, "density_g_per_cm3": 6.63, "volume_Å3_per_atom": 11.89, "magnetic_order": "none", "dimensions_of_bonding": 3, "is_polar": false, "nearest_neighbours_Å": {"V–C": 2.0, "V–Ge": 2.53}, "neighbours": {"V1": "2 C at 2.00 Å (156° apart), 3 Ge (2 at 2.53 and 1 at 2.96 Å) and 10 V (4 at 2.78, 4 at 2.93 and 2 at 3.06 Å)", "V2": "2 C at 2.04 Å (97° apart), 3 Ge (2 at 2.53 and 1 at 2.59 Å) and 10 V at 2.69 to 3.15 Å", "Ge": "9 V (6 at 2.53, 2 at 2.59 and 1 at 2.96 Å)", "C": "6 V (2 at 2.00 and 4 at 2.04 Å) [CV₆ octahedron, angles 83 to 97°]"}, "shortest_distances_of_other_pairs_Å": {"Ge–Ge": 3.06}, "lowest_mixture_of_other_formulas": [{"formula": "V10Ge6C", "space_group": "P-31m", "share_of_atoms": 0.567, "formation_energy_eV_per_atom": -0.481, "structure_is_by_analogy": true}, {"formula": "V2C", "space_group": "Pnma", "share_of_atoms": 0.25, "formation_energy_eV_per_atom": -0.572, "structure_is_by_analogy": true}, {"formula": "V6C5", "space_group": "P3_112", "share_of_atoms": 0.183, "formation_energy_eV_per_atom": -0.662, "structure_is_from": "the Materials Project"}], "energy_above_that_mixture_meV_per_atom": -3}, "notes_on_the_results": {"notes": ["The V₂C in the mixture lies 9 meV per atom below a measured form, which is in space group Pbcn (COD 1533881).", "Learned potentials relaxed some other structures of this formula and put them higher, and DFT didn't calculate them. The nearest is in space group I4/mcm, and is estimated to lie about 150 meV per atom higher.", "The relaxed crystal is itself among the listed phases, one from the Materials Project, and the Materials Project or the COD lists a sample in its space group.", "No lower state came from starting with parallel or opposed spins."]}, "run_times": {"relaxation_and_ground_state": ["r²SCAN single point, 11 runs (10 atoms): from 7 s (288 k-points, light settings) to 1.7 min (288 k-points, spin-polarised, light settings) on 4 vCPUs (AMD EPYC), summing to 10 min.", "r²SCAN single point, 6 runs (spin-polarised, light settings): from 22 s to 64 s (both of those: 20 atoms, 144 k-points) on 16 vCPUs (AMD EPYC), summing to 4.2 min.", "r²SCAN relaxation (10 atoms, 324 k-points, 6 steps): 13 s on 16 vCPUs (AMD EPYC).", "r²SCAN single point with band energies (10 atoms, 432 k-points, bands at 318 k-points): 8 s on 16 vCPUs (AMD EPYC).", "Together these used 1.9 vCPU-hours."]}}